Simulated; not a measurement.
{"formula": "La2P4O13", "space_group": "C2/c", "property": "spin–orbit splittings at the band edges", "method": {"name": "r²SCAN with spin–orbit coupling", "program": "dft", "known_error": "In our tests on 11 semiconductors with no atom heavier than tellurium, r²SCAN's split-off energies were typically 5% under the measured ones (in Carrier and Wei, arXiv:cond-mat/0403409), while its gaps are usually too narrow, and its spin splittings have had only one test against measurement (Sakano et al., arXiv:1205.3005)."}, "notes": ["The bands, and so the gap, were made self-consistent with spin–orbit coupling, with no atom moved.", "The crystal has an inversion, which with time reversal keeps every level twofold, so no band's spins are split.", "Coordinates of k are in the reciprocal axes of the conventional cell.", "The remaining notes are on the crystal's structure and ground state.", "The gap in r²SCAN is typically 20 to 30% too narrow, by our tests."], "caution": "The crystal's structure or ground state is in some doubt; see the notes after the results.", "structure": {"cell": {"a": 12.155, "b": 7.043, "c": 13.385, "beta": 105.49}, "sites": [["La", "8f", 0.1875, 0.0049, 0.0512], ["P", "8f", 0.0073, 0.3444, 0.8617], ["P", "8f", 0.2329, 0.487, 0.6591], ["O", "4e", 0, 0.7449, 0.25], ["O", "8f", 0.0008, 0.1784, 0.5685], ["O", "8f", 0.1003, 0.4778, 0.6573], ["O", "8f", 0.1073, 0.4726, 0.8947], ["O", "8f", 0.2001, 0.0088, 0.2296], ["O", "8f", 0.2421, 0.1804, 0.4034], ["O", "8f", 0.2449, 0.3356, 0.0977]], "relaxed_in": "r²SCAN", "starting_structure": "a calculated one from the Alexandria database"}, "values": {"r²SCAN_gap_without_the_coupling_eV": 5.47, "r²SCAN_gap_with_the_coupling_eV": 5.43, "valence_top_at": "Γ", "conduction_bottom_at": "zone-boundary point k = (1, 0, 0)", "valence_spin_splitting_meV": 0, "valence_spin_splitting_coefficient_α_eV_Å": 0, "conduction_spin_splitting_meV": 0, "conduction_spin_splitting_coefficient_α_eV_Å": 0}, "ground_state": {"method": "r²SCAN", "program": "dft", "energy_above_hull_meV_per_atom": 10, "magnetic_order": "none"}, "notes_on_the_results": {"notes": ["Without the coupling, neither edge is a threefold level that lies clear of the other bands, so no split-off energy is given.", "The remaining notes are on the crystal's structure and ground state.", "Learned potentials relaxed some other structures of this formula and put them higher, and DFT didn't calculate them, so one may still be lower."]}, "run_times": {"this_property": ["r²SCAN+SOC single point with band energies (38 atoms, 24 k-points, with a search for the band edges over many further k-points): 36 s on 16 vCPUs (AMD EPYC)."]}}